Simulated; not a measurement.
{"material": "Ca₂In on 4H-SiC(000-1)", "family": "contacts to silicon carbide", "design": {"semiconductor": "4H-SiC", "face": "(000-1)", "contact": "Ca2In"}, "name": "Ca₂In on 4H-SiC(000-1)", "semiconductor": "4H-SiC", "semiconductor_face": "(000-1)", "contact": "Ca2In", "contact_structure": "relaxed from COD 7222694", "contact_space_group": "Pnma", "spin": "none, so any magnetic order is left out", "terminating_element": null, "segregated_element": null, "method": "Periodic cells of alternating semiconductor and contact, each with two interfaces and its own orientation of the contact, which takes the strain. The learned potential PET-MAD chose each cell's endings and arrangement. Our DFT code then relaxed all but the semiconductor's middle in r²SCAN (PAW, 480 eV). A barrier joins r²SCAN's Fermi level to the bulk's HSE06 band edges through the electrostatic potential in that middle, with spin–orbit coupling in the valence edge. It is the named face's, and the interface energy is the mean of that face's and the opposite one's. The interface energy is against the bulk semiconductor and the strained contact, whose strain energy is the learned potential's, at the chemical potentials given, which are in the middle of any range that is left free, and against the pure element for any added atoms. That with no reservoir has each cell at the potentials that favour it least, of those that the two crystals allow. A relaxation has settled once its forces are under 0.12 eV/Å and the next step promises under 0.03 eV, or once they are under 0.35 eV/Å and two steps have gained under 0.03 eV.", "check_against_measurements": {"summary": "This method failed its comparison with measurements on such contacts. Against 8 published barriers of cleanly laid or reacted contacts on bare 6H-SiC, it was 0.39 eV off (root mean square), and 0.18 eV too high on average. Seven more, on oxygen-covered 3C-SiC, were 0.71 eV too low. Over all 15, the difference between two contacts was 0.51 eV off, which is worse than the 0.41 eV of predicting none, and had the right sign in only 12 of 23 pairs that differ by 0.2 eV or more. Most compounds, and interface energies, are unchecked. The calculated gaps are 0.11 to 0.14 eV under the measured ones in Hara's thesis (Kyoto University). So these values are this method's, and aren't known to be a real contact's.", "properties": {}}, "notes": ["on this polar face the barrier is rough, as the potential's slope in the semiconductor's middle is followed in a straight line to the face", "every interface is clean and at 0 K; the search lets the outer 3 to 4 Å of each crystal mix, which for a reactive metal can take up most or all of the contact, as that may be only 11 Å thick", "the search is short and can miss the lowest arrangement, and the barriers have no image lowering or band bending", "the k-mesh is shifted to leave out the zone's centre, so states at a band's very edge aren't sampled; a negative barrier means that the Fermi level lies in the band, and its size is rough", "VASP supplied the band edges' small steps from the k-mesh to the true extrema, and the spin–orbit shift", "the search could add or remove outer atoms, so the element that meets the contact needn't be the one that usually ends this face"], "caution": "Some of these results are doubtful; see the notes after them.", "electron_barrier_eV": 2.58, "hole_barrier_eV": 0.56, "hse06_band_gap_eV": 3.14, "interface_energy_J_per_m2": 1.35, "interface_energy_with_no_reservoir_J_per_m2": 1.39, "values_are": "means over the cells", "cells_without_a_result": 0, "barrier_standard_error_eV": 0.36, "barrier_standard_error_is": "from these cells' scatter", "chemical_potentials_against_the_elements_eV": {"Si": -0.36, "C": -0.36, "Ca": -0.35, "In": -0.7}, "cells": [{"contact_face": "(101)", "contact_strains_percent": [0.2, -0.8], "area_angstrom2": 65.5, "formula": "C72Ca17In8Si72", "electron_barrier_eV": 2.21, "hole_barrier_eV": 0.92, "interface_energy_J_per_m2": 1.38, "rough_electron_barrier_at_the_opposite_face_eV": 1.33, "k_mesh": [6, 2, 1], "largest_force_eV_per_angstrom": 0.111, "relaxation_settled": true, "thickest_mixed_layer_angstrom": 0.0, "contact_atoms": 25, "contact_atoms_over_3.6_angstrom_from_the_semiconductors": 13, "structure_from_the_learned_potential": {"lattice_angstrom": [[4.614, 2.664, 0.0], [-6.152, 10.655, 0.0], [-3.466, 4.654, 34.688]], "species": ["In", "Ca", "Ca", "Ca", "In", "In", "Ca", "Si", "Si", "Si", "Si", "Si", "Si", "Si", "Si", "C", "C", "C", "C", "C", "C", "C", "C", "Si", "Si", "Si", "Si", "Si", "Si", "Si", "Si", "C", "C", "C", "C", "C", "C", "C", "C", "Si", "Si", "Si", "Si", "Si", "Si", "Si", "Si", "C", "C", "C", "C", "C", "C", "C", "C", "Si", "Si", "Si", "Si", "Si", "Si", "Si", "Si", "C", "C", "C", "C", "C", "C", "C", "C", "Si", "Si", "Si", "Si", "Si", "Si", "Si", "Si", "C", "C", "C", "C", "C", "C", "C", "C", "Si", "Si", "Si", "Si", "Si", "Si", "Si", "Si", "C", "C", "C", "C", "C", "C", "C", "C", "Si", "Si", "Si", "Si", "Si", "Si", "Si", "Si", "C", "C", "C", "C", "C", "C", "C", "C", "Si", "Si", "Si", "Si", "Si", "Si", "Si", "Si", "C", "C", "C", "C", "C", "C", "C", "C", "Si", "Si", "Si", "Si", "Si", "Si", "Si", "Si", "C", "C", "C", "C", "C", "C", "C", "C", "Ca", "Ca", "Ca", "Ca", "In", "Ca", "In", "In", "Ca", "Ca", "Ca", "In", "Ca", "Ca", "In", "Ca", "Ca", "Ca"], "cartesian_positions_angstrom": [[1.735, 5.047, -15.241], [-1.436, 10.381, -13.119], [-0.38, 3.692, -13.047], [0.458, 7.035, -13.043], [-4.58, 10.894, -12.872], [-2.877, 7.374, -12.73], [3.02, 3.273, -12.788], [3.053, 5.34, -10.458], [-0.012, 5.355, -10.435], [-3.117, 10.669, -10.392], [-4.546, 7.965, -10.386], [-6.08, 10.638, -10.388], [1.488, 2.631, -10.402], [-1.545, 8.009, -10.361], [-3.047, 5.385, -10.372], [3.082, 3.527, -9.846], [-1.518, 11.517, -9.82], [1.535, 6.239, -9.793], [-0.019, 3.564, -9.792], [0.003, 8.876, -9.74], [-3.073, 8.91, -9.722], [-1.524, 6.238, -9.723], [-4.615, 11.554, -9.69], [3.079, 3.548, -7.909], [-1.53, 11.535, -7.884], [1.537, 6.228, -7.887], [-0.009, 3.557, -7.89], [-3.076, 8.889, -7.845], [0.003, 8.878, -7.851], [-1.534, 6.222, -7.848], [-4.616, 11.546, -7.834], [1.542, 4.44, -7.29], [-3.066, 12.434, -7.264], [-0.012, 1.783, -7.264], [-1.538, 4.442, -7.257], [-1.535, 9.773, -7.242], [-4.62, 9.765, -7.243], [-3.077, 7.11, -7.241], [0.005, 7.104, -7.24], [-3.07, 12.436, -5.357], [-0.006, 1.78, -5.359], [-1.536, 9.772, -5.346], [-4.617, 9.767, -5.346], [0.004, 7.103, -5.347], [-3.075, 7.106, -5.345], [1.539, 4.44, -5.37], [-1.537, 4.439, -5.355], [-1.54, 11.545, -4.718], [1.538, 0.893, -4.73], [0.001, 8.88, -4.718], [-3.075, 8.882, -4.72], [1.54, 6.213, -4.725], [-1.537, 6.215, -4.721], [3.074, 3.554, -4.728], [0.003, 3.553, -4.729], [-1.538, 11.543, -2.832], [1.538, 0.888, -2.832], [0.0, 8.879, -2.832], [-3.076, 8.879, -2.832], [1.538, 6.215, -2.832], [-1.538, 6.215, -2.832], [3.076, 3.552, -2.832], [0.0, 3.552, -2.832], [0.0, 10.655, -2.209], [-3.076, 10.655, -2.209], [-3.076, 5.327, -2.209], [-1.538, 7.991, -2.209], [-1.538, 2.664, -2.209], [0.0, 5.327, -2.209], [0.0, 0.0, -2.209], [1.538, 2.664, -2.209], [0.0, 10.655, -0.315], [-3.076, 10.655, -0.315], [-3.076, 5.327, -0.315], [-1.538, 7.991, -0.315], [-1.538, 2.664, -0.315], [0.0, 5.327, -0.315], [0.0, 0.0, -0.315], [1.538, 2.664, -0.315], [-1.538, 11.543, 0.315], [1.538, 0.888, 0.315], [0.0, 8.879, 0.315], [-3.076, 8.879, 0.315], [1.538, 6.215, 0.315], [-1.538, 6.215, 0.315], [3.076, 3.552, 0.315], [0.0, 3.552, 0.315], [-1.538, 11.543, 2.203], [1.538, 0.888, 2.203], [0.0, 8.879, 2.203], [-3.076, 8.879, 2.203], [1.538, 6.215, 2.203], [-1.538, 6.215, 2.203], [3.076, 3.552, 2.203], [0.0, 3.552, 2.203], [-3.076, 12.431, 2.826], [0.0, 1.776, 2.826], [-1.538, 9.767, 2.826], [-4.614, 9.767, 2.826], [0.0, 7.103, 2.826], [-3.076, 7.103, 2.826], [1.538, 4.44, 2.826], [-1.538, 4.44, 2.826], [-3.074, 12.43, 4.723], [-0.002, 1.778, 4.725], [-1.537, 9.763, 4.728], [-4.612, 9.766, 4.723], [-0.001, 7.104, 4.731], [-3.077, 7.1, 4.73], [1.538, 4.441, 4.728], [-1.539, 4.44, 4.73], [-1.534, 11.538, 5.344], [1.537, 0.89, 5.342], [0.001, 8.875, 5.365], [-3.076, 8.873, 5.352], [1.536, 6.217, 5.363], [-1.538, 6.214, 5.363], [3.073, 3.553, 5.348], [-0.002, 3.555, 5.356], [-1.539, 11.531, 7.239], [3.07, 3.548, 7.246], [-4.615, 11.541, 7.236], [-0.0, 3.553, 7.255], [1.542, 6.217, 7.264], [-1.534, 6.219, 7.262], [-3.079, 8.87, 7.252], [0.002, 8.876, 7.27], [-1.542, 13.31, 7.816], [-3.079, 10.645, 7.828], [1.531, 2.664, 7.854], [-1.539, 2.666, 7.865], [-0.001, 10.644, 7.874], [0.002, 5.33, 7.882], [-1.539, 7.988, 7.874], [-3.062, 5.328, 7.892], [-1.545, 13.284, 9.72], [-3.104, 10.654, 9.742], [-1.5, 2.642, 9.783], [1.554, 2.612, 9.776], [0.007, 5.332, 9.796], [-1.568, 8.031, 9.794], [-0.033, 10.697, 9.807], [1.537, 7.99, 9.814], [-4.622, 11.511, 10.346], [3.096, 3.537, 10.37], [-1.57, 11.549, 10.374], [0.0, 3.546, 10.434], [-0.004, 8.865, 10.413], [-3.089, 8.9, 10.416], [1.548, 6.21, 10.444], [-1.531, 6.243, 10.462], [1.594, 4.205, 12.115], [-3.439, 7.388, 12.337], [0.204, 0.676, 12.374], [-1.594, 4.409, 12.365], [-0.242, 7.257, 12.391], [-2.452, 10.575, 12.461], [2.318, 2.269, 14.471], [-4.682, 9.384, 14.956], [-0.941, 8.253, 15.267], [-0.334, 1.616, 15.952], [0.832, 5.063, 15.624], [-2.3, 5.2, 16.284], [-2.696, 11.216, 16.804], [-3.694, 7.687, 17.794], [1.933, 3.103, 18.202], [-1.248, 3.293, 18.932], [-0.203, 6.788, 18.55], [-5.538, 10.712, 19.102]]}, "structure_relaxed_in_r2scan": {"lattice_angstrom": [[4.614, 2.664, 0.0], [-6.152, 10.655, 0.0], [-3.43, 4.474, 34.684]], "species": ["In", "Ca", "Ca", "Ca", "In", "In", "Ca", "Si", "Si", "Si", "Si", "Si", "Si", "Si", "Si", "C", "C", "C", "C", "C", "C", "C", "C", "Si", "Si", "Si", "Si", "Si", "Si", "Si", "Si", "C", "C", "C", "C", "C", "C", "C", "C", "Si", "Si", "Si", "Si", "Si", "Si", "Si", "Si", "C", "C", "C", "C", "C", "C", "C", "C", "Si", "Si", "Si", "Si", "Si", "Si", "Si", "Si", "C", "C", "C", "C", "C", "C", "C", "C", "Si", "Si", "Si", "Si", "Si", "Si", "Si", "Si", "C", "C", "C", "C", "C", "C", "C", "C", "Si", "Si", "Si", "Si", "Si", "Si", "Si", "Si", "C", "C", "C", "C", "C", "C", "C", "C", "Si", "Si", "Si", "Si", "Si", "Si", "Si", "Si", "C", "C", "C", "C", "C", "C", "C", "C", "Si", "Si", "Si", "Si", "Si", "Si", "Si", "Si", "C", "C", "C", "C", "C", "C", "C", "C", "Si", "Si", "Si", "Si", "Si", "Si", "Si", "Si", "C", "C", "C", "C", "C", "C", "C", "C", "Ca", "Ca", "Ca", "Ca", "In", "Ca", "In", "In", "Ca", "Ca", "Ca", "In", "Ca", "Ca", "In", "Ca", "Ca", "Ca"], "cartesian_positions_angstrom": [[1.736, 5.134, -15.27], [-1.43, 10.411, -13.121], [-0.294, 3.69, -13.043], [0.54, 6.967, -12.946], [-4.571, 11.125, -12.778], [-2.869, 7.32, -12.656], [3.057, 3.358, -12.784], [3.036, 5.34, -10.526], [-0.025, 5.341, -10.476], [-3.111, 10.657, -10.376], [-4.541, 7.957, -10.396], [-6.087, 10.63, -10.398], [1.484, 2.598, -10.401], [-1.548, 7.996, -10.35], [-3.044, 5.402, -10.352], [3.07, 3.519, -9.881], [-1.514, 11.513, -9.817], [1.527, 6.244, -9.82], [-0.023, 3.544, -9.811], [-0.002, 8.874, -9.724], [-3.07, 8.902, -9.71], [-1.517, 6.233, -9.704], [-4.617, 11.532, -9.679], [3.073, 3.542, -7.929], [-1.529, 11.528, -7.877], [1.533, 6.227, -7.907], [-0.012, 3.55, -7.912], [-3.078, 8.886, -7.835], [-0.003, 8.872, -7.838], [-1.529, 6.216, -7.841], [-4.619, 11.539, -7.828], [1.537, 4.437, -7.301], [-3.067, 12.431, -7.265], [-0.017, 1.776, -7.268], [-1.54, 4.433, -7.26], [-1.537, 9.768, -7.23], [-4.622, 9.761, -7.231], [-3.076, 7.104, -7.232], [0.008, 7.1, -7.231], [-3.072, 12.435, -5.357], [-0.01, 1.778, -5.363], [-1.538, 9.769, -5.338], [-4.619, 9.764, -5.341], [0.005, 7.099, -5.343], [-3.076, 7.102, -5.34], [1.539, 4.438, -5.377], [-1.537, 4.433, -5.36], [-1.542, 11.544, -4.718], [1.535, 0.892, -4.734], [-0.001, 8.877, -4.718], [-3.077, 8.88, -4.719], [1.542, 6.208, -4.728], [-1.537, 6.21, -4.724], [3.072, 3.553, -4.732], [0.003, 3.552, -4.735], [-1.538, 11.543, -2.832], [1.538, 0.888, -2.832], [0.0, 8.879, -2.832], [-3.076, 8.879, -2.832], [1.538, 6.215, -2.832], [-1.538, 6.215, -2.832], [3.076, 3.552, -2.832], [0.0, 3.552, -2.832], [0.0, 10.655, -2.209], [-3.076, 10.655, -2.209], [-3.076, 5.327, -2.209], [-1.538, 7.991, -2.209], [-1.538, 2.664, -2.209], [0.0, 5.327, -2.209], [0.0, 0.0, -2.209], [1.538, 2.664, -2.209], [0.0, 10.655, -0.315], [-3.076, 10.655, -0.315], [-3.076, 5.327, -0.315], [-1.538, 7.991, -0.315], [-1.538, 2.664, -0.315], [0.0, 5.327, -0.315], [0.0, 0.0, -0.315], [1.538, 2.664, -0.315], [-1.538, 11.543, 0.315], [1.538, 0.888, 0.315], [0.0, 8.879, 0.315], [-3.076, 8.879, 0.315], [1.538, 6.215, 0.315], [-1.538, 6.215, 0.315], [3.076, 3.552, 0.315], [0.0, 3.552, 0.315], [-1.538, 11.543, 2.203], [1.538, 0.888, 2.203], [0.0, 8.879, 2.203], [-3.076, 8.879, 2.203], [1.538, 6.215, 2.203], [-1.538, 6.215, 2.203], [3.076, 3.552, 2.203], [0.0, 3.552, 2.203], [-3.076, 12.431, 2.826], [0.0, 1.776, 2.826], [-1.538, 9.767, 2.826], [-4.614, 9.767, 2.826], [0.0, 7.103, 2.826], [-3.076, 7.103, 2.826], [1.538, 4.44, 2.826], [-1.538, 4.44, 2.826], [-3.073, 12.431, 4.723], [-0.0, 1.776, 4.724], [-1.536, 9.765, 4.723], [-4.612, 9.768, 4.72], [0.001, 7.103, 4.726], [-3.074, 7.102, 4.723], [1.538, 4.439, 4.727], [-1.538, 4.438, 4.727], [-1.532, 11.54, 5.344], [1.539, 0.891, 5.342], [0.005, 8.876, 5.357], [-3.076, 8.875, 5.345], [1.537, 6.216, 5.361], [-1.536, 6.213, 5.355], [3.074, 3.554, 5.353], [-0.001, 3.552, 5.358], [-1.534, 11.536, 7.234], [3.074, 3.548, 7.25], [-4.614, 11.543, 7.233], [0.004, 3.549, 7.255], [1.545, 6.216, 7.256], [-1.532, 6.22, 7.246], [-3.076, 8.874, 7.236], [0.003, 8.88, 7.252], [-1.536, 13.315, 7.834], [-3.074, 10.65, 7.825], [1.535, 2.663, 7.867], [-1.54, 2.668, 7.877], [0.006, 10.646, 7.869], [0.003, 5.328, 7.878], [-1.537, 7.991, 7.858], [-3.059, 5.329, 7.879], [-1.529, 13.276, 9.728], [-3.092, 10.653, 9.715], [-1.494, 2.632, 9.784], [1.564, 2.603, 9.781], [-0.0, 5.324, 9.772], [-1.578, 8.034, 9.752], [-0.035, 10.707, 9.789], [1.53, 7.999, 9.775], [-4.597, 11.508, 10.383], [3.102, 3.534, 10.395], [-1.558, 11.546, 10.386], [-0.003, 3.542, 10.452], [-0.005, 8.859, 10.396], [-3.083, 8.903, 10.414], [1.528, 6.22, 10.454], [-1.536, 6.245, 10.443], [1.589, 4.227, 12.082], [-3.513, 7.449, 12.314], [0.171, 0.782, 12.347], [-1.617, 4.458, 12.271], [-0.244, 7.278, 12.204], [-2.623, 10.704, 12.406], [2.368, 2.344, 14.536], [-4.799, 9.378, 14.916], [-0.934, 8.242, 15.244], [-0.295, 1.648, 15.98], [0.826, 5.108, 15.55], [-2.295, 5.198, 16.218], [-2.727, 11.172, 16.811], [-3.693, 7.647, 17.773], [1.929, 3.121, 18.074], [-1.229, 3.271, 18.939], [-0.184, 6.754, 18.469], [-5.526, 10.646, 19.082]]}}, {"contact_face": "(100)", "contact_strains_percent": [-0.8, -7.0], "area_angstrom2": 49.2, "formula": "C54Ca17In8Si54", "electron_barrier_eV": 2.94, "hole_barrier_eV": 0.19, "interface_energy_J_per_m2": 1.32, "rough_electron_barrier_at_the_opposite_face_eV": 0.88, "k_mesh": [6, 4, 1], "largest_force_eV_per_angstrom": 0.08, "relaxation_settled": true, "thickest_mixed_layer_angstrom": 0.0, "contact_atoms": 25, "contact_atoms_over_3.6_angstrom_from_the_semiconductors": 17, "structure_from_the_learned_potential": {"lattice_angstrom": [[4.614, 2.664, 0.0], [-4.614, 7.991, 0.0], [0.509, 2.032, 38.22]], "species": ["Ca", "Ca", "Ca", "Ca", "Ca", "In", "In", "Si", "Si", "Si", "Si", "Si", "Si", "C", "C", "C", "C", "C", "C", "Si", "Si", "Si", "Si", "Si", "Si", "C", "C", "C", "C", "C", "C", "Si", "Si", "Si", "Si", "Si", "Si", "C", "C", "C", "C", "C", "C", "Si", "Si", "Si", "Si", "Si", "Si", "C", "C", "C", "C", "C", "C", "Si", "Si", "Si", "Si", "Si", "Si", "C", "C", "C", "C", "C", "C", "Si", "Si", "Si", "Si", "Si", "Si", "C", "C", "C", "C", "C", "C", "Si", "Si", "Si", "Si", "Si", "Si", "C", "C", "C", "C", "C", "C", "Si", "Si", "Si", "Si", "Si", "Si", "C", "C", "C", "C", "C", "C", "Si", "Si", "Si", "Si", "Si", "Si", "C", "C", "C", "C", "C", "C", "Ca", "Ca", "Ca", "Ca", "In", "In", "Ca", "Ca", "Ca", "Ca", "In", "In", "Ca", "Ca", "Ca", "Ca", "In", "In"], "cartesian_positions_angstrom": [[-3.069, 8.906, -16.009], [-1.501, 6.182, -14.296], [3.063, 3.607, -14.205], [0.01, 8.893, -12.819], [0.012, 3.561, -12.765], [1.541, 6.235, -12.743], [-3.062, 8.884, -12.724], [-3.041, 5.275, -10.405], [-1.601, 7.995, -10.401], [0.036, 0.062, -10.399], [3.01, 5.326, -10.402], [1.576, 2.609, -10.397], [0.032, 5.392, -10.397], [0.0, 3.555, -9.871], [0.003, 8.883, -9.869], [-1.538, 6.22, -9.787], [3.079, 3.554, -9.785], [1.54, 6.219, -9.673], [-3.073, 8.882, -9.666], [0.0, 8.882, -7.902], [0.0, 3.555, -7.903], [-1.539, 6.218, -7.875], [3.076, 3.554, -7.874], [1.539, 6.218, -7.822], [-3.074, 8.882, -7.818], [-1.525, 4.445, -7.26], [-0.009, 7.115, -7.261], [1.533, 4.429, -7.261], [-3.081, 7.092, -7.259], [-0.009, 1.788, -7.26], [-1.524, 9.773, -7.258], [-1.53, 9.77, -5.351], [-0.004, 1.784, -5.353], [-0.004, 7.11, -5.353], [-3.078, 7.098, -5.352], [1.536, 4.435, -5.353], [-1.531, 4.443, -5.352], [0.0, 8.88, -4.722], [1.537, 0.889, -4.733], [1.538, 6.217, -4.733], [-1.537, 6.217, -4.726], [3.076, 3.554, -4.726], [0.0, 3.553, -4.722], [0.0, 8.879, -2.832], [1.538, 0.888, -2.832], [1.538, 6.215, -2.832], [-1.538, 6.215, -2.832], [3.076, 3.552, -2.832], [0.0, 3.552, -2.832], [-3.076, 5.327, -2.209], [-1.538, 7.991, -2.209], [-1.538, 2.664, -2.209], [0.0, 5.327, -2.209], [0.0, 0.0, -2.209], [1.538, 2.664, -2.209], [-3.076, 5.327, -0.315], [-1.538, 7.991, -0.315], [-1.538, 2.664, -0.315], [0.0, 5.327, -0.315], [0.0, 0.0, -0.315], [1.538, 2.664, -0.315], [0.0, 8.879, 0.315], [1.538, 0.888, 0.315], [1.538, 6.215, 0.315], [-1.538, 6.215, 0.315], [3.076, 3.552, 0.315], [0.0, 3.552, 0.315], [0.0, 8.879, 2.203], [1.538, 0.888, 2.203], [1.538, 6.215, 2.203], [-1.538, 6.215, 2.203], [3.076, 3.552, 2.203], [0.0, 3.552, 2.203], [-1.538, 9.767, 2.826], [0.0, 1.776, 2.826], [0.0, 7.103, 2.826], [-3.076, 7.103, 2.826], [1.538, 4.44, 2.826], [-1.538, 4.44, 2.826], [-1.537, 9.767, 4.729], [-0.001, 1.776, 4.73], [0.001, 7.103, 4.729], [-3.075, 7.103, 4.729], [1.537, 4.438, 4.73], [-1.539, 4.438, 4.73], [0.001, 8.879, 5.35], [1.536, 0.89, 5.349], [1.537, 6.212, 5.355], [-1.536, 6.212, 5.348], [3.074, 3.551, 5.355], [-0.0, 3.552, 5.357], [-1.54, 6.208, 7.25], [1.532, 0.886, 7.251], [3.077, 3.549, 7.261], [0.003, 3.552, 7.263], [0.001, 8.877, 7.255], [1.536, 6.214, 7.262], [-1.544, 7.985, 7.828], [-0.002, -0.0, 7.854], [-3.074, 5.323, 7.852], [-1.535, 2.662, 7.859], [1.537, 2.663, 7.869], [-0.001, 5.324, 7.873], [-1.558, 7.978, 9.745], [-1.522, 2.679, 9.776], [0.004, 10.616, 9.794], [1.565, 2.63, 9.799], [1.512, 8.008, 9.789], [-0.024, 5.366, 9.808], [-0.024, 8.859, 10.35], [-3.063, 8.861, 10.402], [3.091, 3.555, 10.417], [1.55, 6.23, 10.407], [-1.554, 6.234, 10.411], [-0.008, 3.543, 10.446], [1.495, 4.448, 12.046], [0.101, 1.384, 12.292], [-1.063, 8.202, 12.469], [-1.981, 4.846, 12.415], [-3.603, 7.416, 14.844], [0.616, 5.489, 14.735], [2.211, 2.728, 15.461], [-0.716, 7.751, 16.472], [-1.376, 3.599, 16.374], [-4.12, 8.323, 17.992], [-2.598, 5.688, 18.597], [2.061, 2.941, 18.656], [0.542, 5.582, 18.896], [-1.113, 8.436, 20.206], [-0.89, 2.725, 20.281], [-2.536, 5.568, 21.987], [-4.083, 8.248, 22.118], [0.528, 5.588, 22.196]]}, "structure_relaxed_in_r2scan": {"lattice_angstrom": [[4.614, 2.664, 0.0], [-4.614, 7.991, 0.0], [0.485, 2.079, 38.228]], "species": ["Ca", "Ca", "Ca", "Ca", "Ca", "In", "In", "Si", "Si", "Si", "Si", "Si", "Si", "C", "C", "C", "C", "C", "C", "Si", "Si", "Si", "Si", "Si", "Si", "C", "C", "C", "C", "C", "C", "Si", "Si", "Si", "Si", "Si", "Si", "C", "C", "C", "C", "C", "C", "Si", "Si", "Si", "Si", "Si", "Si", "C", "C", "C", "C", "C", "C", "Si", "Si", "Si", "Si", "Si", "Si", "C", "C", "C", "C", "C", "C", "Si", "Si", "Si", "Si", "Si", "Si", "C", "C", "C", "C", "C", "C", "Si", "Si", "Si", "Si", "Si", "Si", "C", "C", "C", "C", "C", "C", "Si", "Si", "Si", "Si", "Si", "Si", "C", "C", "C", "C", "C", "C", "Si", "Si", "Si", "Si", "Si", "Si", "C", "C", "C", "C", "C", "C", "Ca", "Ca", "Ca", "Ca", "In", "In", "Ca", "Ca", "Ca", "Ca", "In", "In", "Ca", "Ca", "Ca", "Ca", "In", "In"], "cartesian_positions_angstrom": [[-3.084, 8.912, -16.103], [-1.507, 6.178, -14.435], [3.055, 3.609, -14.354], [0.001, 8.887, -12.779], [0.006, 3.561, -12.729], [1.538, 6.23, -12.755], [-3.067, 8.88, -12.733], [-3.038, 5.273, -10.406], [-1.608, 7.996, -10.405], [0.039, 0.066, -10.403], [3.004, 5.328, -10.401], [1.578, 2.603, -10.399], [0.033, 5.397, -10.404], [0.001, 3.556, -9.875], [0.001, 8.883, -9.872], [-1.538, 6.221, -9.786], [3.078, 3.554, -9.784], [1.538, 6.22, -9.659], [-3.074, 8.882, -9.651], [0.001, 8.882, -7.905], [0.0, 3.555, -7.907], [-1.538, 6.219, -7.877], [3.078, 3.554, -7.875], [1.538, 6.219, -7.819], [-3.075, 8.882, -7.814], [-1.524, 4.445, -7.256], [-0.008, 7.116, -7.256], [1.534, 4.43, -7.257], [-3.079, 7.093, -7.253], [-0.008, 1.79, -7.254], [-1.524, 9.772, -7.254], [-1.529, 9.77, -5.35], [-0.006, 1.784, -5.35], [-0.005, 7.111, -5.351], [-3.079, 7.096, -5.35], [1.535, 4.433, -5.352], [-1.529, 4.442, -5.352], [0.0, 8.88, -4.724], [1.538, 0.889, -4.739], [1.538, 6.217, -4.74], [-1.537, 6.216, -4.73], [3.076, 3.553, -4.73], [0.0, 3.553, -4.724], [0.0, 8.879, -2.832], [1.538, 0.888, -2.832], [1.538, 6.215, -2.832], [-1.538, 6.215, -2.832], [3.076, 3.552, -2.832], [0.0, 3.552, -2.832], [-3.076, 5.327, -2.209], [-1.538, 7.991, -2.209], [-1.538, 2.664, -2.209], [0.0, 5.327, -2.209], [0.0, 0.0, -2.209], [1.538, 2.664, -2.209], [-3.076, 5.327, -0.315], [-1.538, 7.991, -0.315], [-1.538, 2.664, -0.315], [0.0, 5.327, -0.315], [0.0, 0.0, -0.315], [1.538, 2.664, -0.315], [0.0, 8.879, 0.315], [1.538, 0.888, 0.315], [1.538, 6.215, 0.315], [-1.538, 6.215, 0.315], [3.076, 3.552, 0.315], [0.0, 3.552, 0.315], [0.0, 8.879, 2.203], [1.538, 0.888, 2.203], [1.538, 6.215, 2.203], [-1.538, 6.215, 2.203], [3.076, 3.552, 2.203], [0.0, 3.552, 2.203], [-1.538, 9.767, 2.826], [0.0, 1.776, 2.826], [0.0, 7.103, 2.826], [-3.076, 7.103, 2.826], [1.538, 4.44, 2.826], [-1.538, 4.44, 2.826], [-1.535, 9.767, 4.73], [-0.0, 1.776, 4.732], [0.005, 7.101, 4.73], [-3.071, 7.103, 4.729], [1.538, 4.438, 4.733], [-1.536, 4.436, 4.731], [0.006, 8.879, 5.347], [1.539, 0.89, 5.349], [1.54, 6.211, 5.357], [-1.532, 6.211, 5.347], [3.077, 3.55, 5.357], [0.002, 3.55, 5.36], [-1.53, 6.203, 7.244], [1.538, 0.89, 7.247], [3.081, 3.551, 7.261], [0.007, 3.553, 7.263], [0.012, 8.877, 7.244], [1.543, 6.212, 7.261], [-1.533, 7.986, 7.824], [0.006, 0.0, 7.858], [-3.064, 5.323, 7.858], [-1.53, 2.662, 7.872], [1.541, 2.665, 7.878], [0.007, 5.322, 7.884], [-1.55, 7.966, 9.711], [-1.514, 2.676, 9.78], [0.013, 10.602, 9.776], [1.575, 2.626, 9.793], [1.518, 8.01, 9.773], [-0.016, 5.364, 9.804], [-0.013, 8.857, 10.347], [-3.045, 8.847, 10.394], [3.101, 3.544, 10.424], [1.549, 6.227, 10.43], [-1.544, 6.238, 10.421], [-0.004, 3.537, 10.481], [1.519, 4.436, 12.044], [0.134, 1.384, 12.196], [-1.086, 8.149, 12.393], [-1.906, 4.781, 12.306], [-3.545, 7.267, 14.815], [0.509, 5.524, 14.792], [2.214, 2.7, 15.38], [-0.757, 7.791, 16.501], [-1.425, 3.581, 16.359], [-4.145, 8.344, 17.984], [-2.63, 5.718, 18.486], [2.021, 2.992, 18.526], [0.498, 5.62, 18.905], [-1.157, 8.493, 20.135], [-0.917, 2.75, 20.22], [-2.572, 5.615, 21.875], [-4.121, 8.3, 22.153], [0.489, 5.639, 22.224]]}}], "notes_on_the_results": {"notes": ["at hole barriers under 0.48 eV the Fermi level is inside r²SCAN's own valence band, whose holes may hold the barrier up", "the search could add or remove atoms at the chemical potentials given, as if from a reservoir, and the interface energy includes what that gained; had the two crystals been their only source, with pure elements left over, the same cells would give 1.39 J/m², or less if those elements reacted in turn"]}, "run_times": ["structure search with the learned potential PET-MAD, 2 runs (133 to 169 atoms): 416 to 745 s each on 16 vCPUs (AMD EPYC).", "r²SCAN relaxation in our DFT code, 2 runs (133 to 169 atoms): 111 to 290 s each on 16 vCPUs (Intel Xeon).", "r²SCAN single point in our DFT code (169 atoms): 372 s on 16 vCPUs (Intel Xeon).", "r²SCAN single point in our DFT code (133 atoms): 191 s on 16 vCPUs (Intel Xeon)."]}